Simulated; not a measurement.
{"formula": "Cu3(AsO4)2", "space_group": "P2_1/c", "property": "relaxed structure and formation energy", "method": {"name": "r²SCAN", "program": "dft", "known_error": "On oxides and halides in our tests, it missed measured formation enthalpies by 0.07 eV per atom and volumes by 1% on average. Its competing phases and elements may have used any of our builds. Put on one zero, their energies agreed within 0.13 meV per atom in nine of ten, but about one magnetic run in fifty ended in another state."}, "notes": ["A learned potential took the relaxation's first steps, and DFT finished it. No distortion of lower symmetry was looked for, except any that an order of spins or orbitals brings, so the crystal may be unstable against one.", "The hull is built from a list of measured and predicted phases of these elements, in the same method. Most of those were relaxed by a learned potential and then loosely by DFT, which in a few left the potential's cell as it was.", "In our tests the cohesive energies of 22 transition metals missed by 0.4 eV per atom on average, and a compound carries its elements' errors in proportion.", "A label such as Cu1 counts that element's sites, in the structure's order.", "A crystal with this formula and space group has been made, but this one began from another, predicted structure, and needn't have the same arrangement of atoms.", "The formation energy is relative to fcc Cu, black As (not its usual form) and O₂ molecules.", "Its gap is called direct or indirect in the zone of the magnetic cell, which is twice as large as the crystal's primitive cell and folds its bands.", "r²SCAN can choose the wrong magnetic order, or give one to a crystal that really has none."], "caution": "Some of these results are doubtful; see the notes after them.", "values": {"formation_energy_eV_per_atom": -1.061, "energy_above_hull_meV_per_atom": 16, "cohesive_energy_eV_per_atom": 4.15, "band_gap_eV": 1.37, "gap_is_direct": true, "least_direct_gap_eV": 1.37, "density_g_per_cm3": 5.3, "volume_Å3_per_atom": 11.29, "magnetic_order": "antiferromagnetic", "kind_of_order_is_decided_in_this_method": true, "net_moment_μB_per_formula_unit": 0.0, "dimensions_of_bonding": 3, "is_polar": false, "nearest_neighbours_Å": {"As–O": 1.67, "Cu–O": 1.9}, "neighbours": {"Cu1": "6 O (2 at 1.94, 2 at 1.95 and 2 at 2.63 Å) [CuO₄ square, angles 84 to 96°]", "Cu2": "5 O (4 at 1.90 to 2.00 and 1 at 2.29 Å) [CuO₅ square pyramid; 1 more O at 2.86 Å]", "As": "4 O at 1.67 to 1.73 Å [AsO₄ tetrahedron, angles 106 to 113°]", "O1 and O2": "1 As at 1.72 to 1.73 Å and 2 Cu at 1.94 to 2.00 Å", "O3": "1 As at 1.67 Å and 2 Cu at 1.90 and 2.63 Å", "O4": "1 As at 1.68 Å and 2 Cu at 1.93 and 2.29 Å"}, "shortest_distances_of_other_pairs_Å": {"Cu–Cu": 2.88}, "lowest_mixture_of_other_formulas": [{"formula": "Cu4O(AsO4)2", "space_group": "Pnma", "share_of_atoms": 0.577, "formation_energy_eV_per_atom": -1.023, "structure_is_from": "the Materials Project"}, {"formula": "Cu2As2O7", "space_group": "C2/c", "share_of_atoms": 0.423, "formation_energy_eV_per_atom": -1.108, "structure_is_from": "the Materials Project"}], "energy_above_that_mixture_meV_per_atom": -2}, "measured": ["Measured: density 5.16 g/cm³ (monoclinic).", "Measured: density 5.263 g/cm³ (lammerite, X-ray density from cell).", "Measured: density 5.18 g/cm³ (lammerite).", "Measured: formation enthalpy -1522.6 kJ/mol (298 K).", "Measured: formation enthalpy -1522.6 kJ/mol, or -1.2139 eV/atom (298 K).", "Measured: volume 11.85 Å³/atom (diffraction).", "Measured: volume 11.37 Å³/atom (diffraction)."], "structure": {"cell": {"a": 6.2, "b": 7.821, "c": 6.438, "beta": 109.94}, "sites": [["Cu", "2a", 0, 0, 0], ["Cu", "4e", 0.2687, 0.2373, 0.3912], ["As", "4e", 0.2573, 0.6153, 0.1459], ["O", "4e", 0.028, 0.7436, 0.5592], ["O", "4e", 0.2296, 0.01, 0.8547], ["O", "4e", 0.2493, 0.5038, 0.9216], ["O", "4e", 0.4983, 0.2287, 0.2518]], "relaxed_in": "r²SCAN", "before_relaxation": {"source": "a calculated one from the Alexandria database", "space_group": "P2_1/c", "cell": {"a": 6.266, "b": 7.923, "c": 6.647, "beta": 109.29}, "sites": [["Cu", "2a", 0, 0, 0], ["Cu", "4e", 0.269, 0.2373, 0.3949], ["As", "4e", 0.2589, 0.6139, 0.1499], ["O", "4e", 0.0316, 0.7418, 0.5655], ["O", "4e", 0.2328, 0.0098, 0.8594], ["O", "4e", 0.2488, 0.5028, 0.9267], ["O", "4e", 0.4936, 0.2273, 0.2513]]}}, "notes_on_the_results": {"notes": ["Through its 6 O, Cu1 shares edges with 2 Cu, and corners with 2 Cu (Cu–O–Cu 85°) and 6 As. Through its 5 O, Cu2 shares an edge with 1 Cu, and corners with 3 Cu (Cu–O–Cu 85 to 100°) and 5 As. Through its 4 O, As shares corners with 8 Cu.", "The crystal lies 16 meV per atom above another structure of this formula, one from the Materials Project in space group P-1. That structure has a formation energy of −1.077 eV per atom and 11.8 Å³ per atom, and is listed with 13 atoms in its primitive cell. On its own mesh of k-points, that structure's gap is 1.4 eV in r²SCAN (a full calculation may find another magnetic order, and a gap that differs by about 1 eV). The Materials Project or the COD lists a sample in that space group.", "Without a U, the gap in r²SCAN of a compound with moments on an open d shell can be several times too narrow."]}, "run_times": {"relaxation_and_ground_state": ["The learned potential PET-MAD, first guess at the structure, which DFT may not use (26 atoms): 10 s on 4 vCPUs (AMD EPYC).", "r²SCAN single point, 29 runs (spin-polarised): from 13 s (26 atoms, 45 k-points) to 84 s (52 atoms, 72 k-points) on 16 vCPUs (Intel Xeon), summing to 14 min.", "r²SCAN single point (26 atoms, 60 k-points, light settings): 18 s on 4 vCPUs (Intel Xeon).", "r²SCAN relaxation, 4 runs (spin-polarised): from 17 s (26 atoms, 45 k-points, 6 steps) to 2.0 min (52 atoms, 20 k-points, 5 steps) on 16 vCPUs (Intel Xeon), summing to 4.2 min.", "r²SCAN single point with band energies, 3 runs (52 atoms, 72 k-points, spin-polarised): from 1.9 min (bands at 10 k-points) to 3.2 min (bands at 26 k-points) on 16 vCPUs (Intel Xeon), summing to 8.1 min.", "Together these used 7.1 vCPU-hours."]}}